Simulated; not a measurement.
{"material": "amorphous SiO₂/largely crystalline HfO₂ with an oxide layer of 50% Ce and 50% Yb, at 3.6×10¹⁴ cations/cm²", "family": "thinner and thicker dipole layers between amorphous silica and largely crystalline hafnia", "design": {"dopant": "Ce", "codopant": "Yb", "share": 50, "cations": 4}, "added_cations_1e14_per_cm2": {"Ce": 1.81, "Yb": 1.81}, "method": "Learned potentials made this structure. NEP89 quenched the two films, and PET-MAD relaxed them, and then, with every mass set to 25 u, melted the middle of the stack at 5000 K, held it at 3200 K for 4.5 ps, cooled it to 1400 K in 9 ps and then to 100 K, and relaxed it. r²SCAN in VASP at 420 eV (PAW, Γ point, dipole correction) then relaxed it for up to 12 steps, towards 0.12 eV/Å. Atoms tagged 0 stayed where the potentials put them, and those tagged 2 moved as one body. A threshold shift is the vacuum step of a blank, which is the same stack with a layer of HfO₂, less this stack's. The learned potential is poor for open 4f shells, so it melted Lu in place of Yb, and only the DFT relaxation tells the two apart. There Yb is trivalent, with its 4f electrons held in the core, so their levels are left out of the gap. Our DFT code has no PAW file of Eu, Gd or Yb with 4f in the core, so VASP calculated these cells. The undoped ones are our DFT code's. The blank's layer has as many cations as this one. What HSE06 adds to the blank is taken from a blank with eight. No cell was tested for whether bonds still join the silica to the hafnia.", "check_against_measurements": "At this dose the method failed its check. With La, Al and Y, mean shifts from the blank were 0.165 V off, where predicting no shift gives 0.166, though the three came out in the measured order. From the stack with no layer, which wasn't the check's zero, they were 0.05 V off. The measured values were interpolated or scaled from other doses, and the other elements and quantities are unchecked at this one. No measured shift was compared for Ce. No measured shift was compared for Yb.", "limits": "There is no silicon channel, gate metal or fixed charge, and the layer was put at the interface by hand. The potentials have no explicit long-range electrostatics. PET-MAD's energies favour large dipoles more than r²SCAN's do, so it probably exaggerates differences between layers. The slab's free faces can set its gap. The melt's height is fixed by an assumed volume for each oxide, which the added thickness mostly repeats.", "note": "This is one small glass. Its step scatters from glass to glass by 0.6 to 1.2 V, depending on the layer, so only the mean of many is a prediction. A state's shares are of its weight inside VASP's PAW spheres, and another division would give other shares.", "zero_of_the_shifts": "The blank only adds HfO₂ to HfO₂, which should shift nothing, yet its vacuum step lies 0.21 ± 0.05 V from that of the stack with no layer, for an unknown cause. So the zero of these shifts is unsure by about that much, and those from the blank were mostly more negative than the measured ones.", "threshold_shift_of_all_cells_V": {"mean": -0.228, "standard_error": 0.074, "cells": 122, "mean_from_the_stack_with_no_layer": -0.015}, "r2SCAN": {"vacuum_step_hafnia_less_silica_eV": -2.091, "slab_gap_eV": 2.103, "highest_filled_state_shares": {"O": 0.92, "Si": 0.01, "Hf": 0.01, "Yb": 0.02, "Ce": 0.04}, "lowest_empty_state_shares": {"O": 0.0, "Si": 0.0, "Hf": 0.0, "Yb": 0.0, "Ce": 1.0}, "threshold_shift_V": 0.254, "largest_force_left_eV_per_angstrom": 0.156, "dopants": {"Ce": {"effective_coordination_number": 3.95, "oxygen_bond_angstrom": 2.165, "share_of_its_oxygens_on_Si": 0.2, "share_of_its_oxygens_on_Hf": 0.7}, "Yb": {"effective_coordination_number": 4.37, "oxygen_bond_angstrom": 2.13, "share_of_its_oxygens_on_Si": 0.38, "share_of_its_oxygens_on_Hf": 0.5}}, "Si_O_Si_bridges": 44, "oxygens_on_one_Si": 8, "O_O_bonds": 0}, "structure_from_the_learned_potentials": {"cell_angstrom": [10.5, 10.5, 28.0], "elements": "O Si Si O O Si Si O O Si O O O O O O Si Si O O O O O Si O O O O O Si O O Si Si Si O O O O O Si O Si O O Si O Si O O O O O O Si Si Si O Si O Si O O O O O Si Si Si O O O O O O O Hf O O Hf Hf O Hf O Hf O O Hf O O O Hf O O Hf O Hf O O Hf O O O O Hf O O O Hf Hf O O O Hf O Hf O Hf O O O Hf O Hf O Hf O O O Hf O O Hf O O Hf O Hf O O O Hf O O O Yb O O Ce O O Yb Ce O O", "tags": "01110110100100100000110011110000010110001101001101000110001101001101100012212112121121211212222111121122221221122221211121122112121112212211212211111111111", "positions_angstrom": [[3.617, 1.126, 7.42], [0.174, 10.357, 12.822], [8.143, 0.931, 11.93], [8.14, 0.759, 10.326], [2.63, 7.328, 5.594], [7.151, 5.582, 11.601], [1.073, 2.858, 10.472], [6.095, 4.151, 5.831], [4.669, 7.111, 13.367], [1.507, 3.139, 6.216], [9.418, 0.23, 6.047], [1.858, 8.302, 9.932], [2.141, 4.634, 5.977], [0.182, 6.115, 6.039], [5.916, 2.757, 10.197], [10.441, 2.784, 5.884], [6.279, 2.517, 6.021], [1.749, 6.162, 6.37], [7.219, 9.412, 6.899], [8.988, 1.961, 7.97], [3.976, 9.691, 13.182], [9.937, 9.516, 14.02], [2.459, 2.173, 5.32], [8.832, 9.543, 7.0], [6.111, 4.43, 12.126], [4.456, 8.373, 11.05], [0.266, 9.248, 11.641], [2.275, 7.626, 12.4], [9.32, 8.074, 6.604], [2.61, 7.685, 8.689], [4.846, 8.746, 6.36], [6.202, 2.205, 7.62], [6.778, 5.261, 6.821], [8.382, 9.932, 14.273], [9.443, 6.507, 6.975], [0.057, 1.616, 10.012], [9.67, 1.096, 12.465], [1.699, 2.822, 7.811], [9.465, 6.393, 8.607], [7.808, 2.2, 5.569], [1.098, 7.913, 11.287], [6.225, 6.476, 10.628], [3.26, 8.761, 6.137], [0.156, 6.617, 11.011], [5.09, 1.649, 5.304], [9.194, 1.832, 6.346], [2.513, 2.133, 9.968], [3.852, 8.216, 12.558], [9.324, 9.931, 8.499], [8.492, 5.119, 10.766], [3.969, 6.852, 9.003], [2.619, 8.9, 7.615], [6.53, 4.688, 8.321], [1.567, 0.524, 13.176], [5.839, 2.859, 11.828], [3.077, 2.262, 8.447], [6.088, 8.315, 7.266], [6.265, 6.781, 6.776], [9.884, 5.562, 9.998], [0.314, 4.227, 9.816], [3.602, 1.123, 5.789], [1.459, 3.349, 11.973], [8.343, 5.433, 6.476], [1.749, 6.509, 7.977], [7.188, 2.134, 12.346], [8.12, 6.303, 15.461], [5.746, 3.326, 8.698], [9.312, 0.939, 9.209], [5.171, 7.464, 9.952], [5.972, 8.356, 8.899], [3.092, 10.142, 5.287], [4.138, 3.494, 8.547], [6.76, 4.414, 17.069], [0.217, 7.815, 20.69], [0.266, 9.566, 22.645], [8.812, 0.118, 18.118], [1.632, 9.564, 21.17], [2.808, 2.722, 14.953], [4.196, 5.797, 18.299], [6.88, 2.558, 21.188], [0.09, 7.686, 18.57], [5.469, 0.813, 20.7], [2.554, 2.327, 16.933], [1.047, 0.887, 16.93], [9.472, 4.309, 22.28], [1.246, 7.788, 16.874], [8.324, 9.562, 22.71], [0.176, 4.299, 18.448], [3.422, 0.414, 18.221], [7.992, 4.308, 20.902], [6.376, 7.595, 16.923], [6.88, 6.059, 21.188], [3.067, 9.563, 22.704], [8.326, 6.062, 22.71], [1.631, 2.564, 21.167], [6.295, 0.737, 16.896], [5.275, 7.624, 18.558], [3.673, 8.159, 17.494], [8.244, 3.155, 14.769], [6.884, 9.56, 21.184], [1.096, 9.538, 18.936], [6.258, 9.504, 18.882], [5.51, 2.558, 22.66], [5.465, 4.307, 20.702], [1.63, 6.065, 21.17], [2.746, 7.815, 20.886], [9.472, 5.947, 18.88], [7.995, 7.81, 20.896], [9.47, 7.811, 22.28], [5.505, 4.255, 18.567], [6.653, 6.077, 19.083], [5.466, 7.804, 20.701], [8.325, 2.558, 22.713], [9.472, 0.811, 22.279], [5.511, 6.056, 22.661], [2.359, 9.666, 17.076], [0.215, 4.313, 20.688], [5.295, 0.959, 18.554], [1.449, 2.551, 19.008], [8.887, 8.037, 17.571], [0.268, 2.564, 22.646], [3.346, 0.977, 13.767], [3.219, 0.25, 15.64], [4.213, 4.312, 22.282], [5.51, 9.56, 22.651], [2.627, 6.196, 17.057], [1.466, 6.116, 18.966], [2.749, 0.812, 20.884], [1.766, 4.249, 17.1], [4.214, 7.811, 22.282], [6.562, 2.529, 19.096], [0.728, 5.188, 14.134], [10.486, 0.957, 18.637], [2.745, 4.316, 20.886], [0.266, 6.062, 22.646], [7.539, 9.561, 17.013], [0.22, 0.818, 20.688], [4.215, 0.811, 22.28], [3.357, 5.673, 15.339], [4.303, 2.798, 17.837], [7.997, 0.81, 20.893], [8.062, 6.052, 17.4], [3.068, 2.563, 22.697], [3.068, 6.065, 22.701], [7.679, 6.231, 12.983], [6.393, 7.092, 14.567], [8.453, 0.455, 15.528], [4.539, 2.308, 12.624], [8.056, 2.501, 16.602], [9.432, 2.678, 18.464], [7.396, 8.869, 14.985], [9.149, 4.981, 14.334], [2.498, 4.587, 13.63], [7.642, 10.168, 12.833], [9.495, 4.578, 16.742]]}, "structure_after_r2SCAN": {"cell_angstrom": [10.5, 10.5, 28.0], "elements": "O Si Si O O Si Si O O Si O O O O O O Si Si O O O O O Si O O O O O Si O O Si Si Si O O O O O Si O Si O O Si O Si O O O O O O Si Si Si O Si O Si O O O O O Si Si Si O O O O O O O Hf O O Hf Hf O Hf O Hf O O Hf O O O Hf O O Hf O Hf O O Hf O O O O Hf O O O Hf Hf O O O Hf O Hf O Hf O O O Hf O Hf O Hf O O O Hf O O Hf O O Hf O Hf O O O Hf O O O Yb O O Ce O O Yb Ce O O", "tags": "01110110100100100000110011110000010110001101001101000110001101001101100012212112121121211212222111121122221221122221211121122112121112212211212211111111111", "positions_angstrom": [[3.617, 1.126, 7.42], [0.149, 10.328, 12.793], [8.126, 0.883, 11.934], [8.135, 0.728, 10.332], [2.63, 7.328, 5.594], [7.118, 5.539, 11.573], [1.045, 2.829, 10.434], [6.095, 4.151, 5.831], [4.557, 6.964, 13.301], [1.507, 3.139, 6.216], [9.418, 0.23, 6.047], [1.835, 8.296, 9.925], [2.141, 4.634, 5.977], [0.182, 6.115, 6.039], [5.898, 2.724, 10.186], [10.441, 2.784, 5.884], [6.279, 2.517, 6.021], [1.749, 6.162, 6.37], [7.219, 9.412, 6.899], [8.988, 1.961, 7.97], [3.98, 9.584, 13.286], [9.954, 9.521, 14.044], [2.459, 2.173, 5.32], [8.832, 9.543, 7.0], [6.089, 4.374, 12.104], [4.442, 8.367, 11.068], [0.163, 9.209, 11.618], [2.206, 7.654, 12.391], [9.32, 8.074, 6.604], [2.61, 7.685, 8.689], [4.846, 8.746, 6.36], [6.202, 2.205, 7.62], [6.778, 5.261, 6.821], [8.377, 9.848, 14.292], [9.443, 6.507, 6.975], [0.047, 1.58, 10.007], [9.651, 1.083, 12.476], [1.699, 2.822, 7.811], [9.465, 6.393, 8.607], [7.808, 2.2, 5.569], [1.044, 7.904, 11.26], [6.193, 6.451, 10.623], [3.26, 8.761, 6.137], [0.141, 6.582, 10.994], [5.09, 1.649, 5.304], [9.194, 1.832, 6.346], [2.5, 2.122, 9.962], [3.798, 8.154, 12.556], [9.324, 9.931, 8.499], [8.461, 5.086, 10.738], [3.969, 6.852, 9.003], [2.619, 8.9, 7.615], [6.53, 4.688, 8.321], [1.584, 0.447, 13.068], [5.807, 2.801, 11.815], [3.077, 2.262, 8.447], [6.088, 8.315, 7.266], [6.265, 6.781, 6.776], [9.859, 5.537, 9.982], [0.287, 4.201, 9.797], [3.602, 1.123, 5.789], [1.4, 3.302, 11.952], [8.343, 5.433, 6.476], [1.749, 6.509, 7.977], [7.145, 2.064, 12.336], [7.863, 6.092, 15.442], [5.746, 3.326, 8.698], [9.294, 0.927, 9.203], [5.165, 7.468, 9.953], [5.972, 8.356, 8.899], [3.092, 10.142, 5.287], [4.138, 3.494, 8.547], [6.534, 4.246, 17.033], [-0.037, 7.641, 20.608], [0.012, 9.392, 22.562], [8.636, -0.127, 18.147], [1.378, 9.39, 21.087], [2.695, 2.623, 14.883], [3.984, 5.639, 18.224], [6.627, 2.384, 21.106], [-0.126, 7.516, 18.502], [5.215, 0.638, 20.617], [2.368, 2.152, 16.829], [0.859, 0.725, 16.874], [9.218, 4.135, 22.198], [1.034, 7.63, 16.828], [8.07, 9.388, 22.628], [-0.025, 4.117, 18.366], [3.23, 0.203, 18.193], [7.738, 4.134, 20.819], [6.168, 7.482, 16.84], [6.626, 5.885, 21.106], [2.813, 9.388, 22.622], [8.072, 5.888, 22.628], [1.377, 2.39, 21.085], [6.112, 0.543, 16.839], [5.064, 7.464, 18.468], [3.457, 7.993, 17.428], [8.049, 3.018, 14.734], [6.63, 9.386, 21.101], [0.905, 9.364, 18.869], [6.055, 9.331, 18.831], [5.256, 2.384, 22.578], [5.211, 4.133, 20.619], [1.376, 5.89, 21.087], [2.493, 7.641, 20.803], [9.274, 5.76, 18.815], [7.741, 7.636, 20.814], [9.217, 7.637, 22.197], [5.258, 4.081, 18.498], [6.421, 5.912, 19.009], [5.212, 7.629, 20.619], [8.071, 2.384, 22.631], [9.219, 0.637, 22.196], [5.257, 5.882, 22.578], [2.161, 9.514, 17.026], [-0.039, 4.139, 20.606], [5.089, 0.78, 18.484], [1.231, 2.381, 18.951], [8.664, 7.831, 17.534], [0.014, 2.39, 22.563], [3.316, 0.894, 13.758], [3.04, 0.199, 15.642], [3.96, 4.138, 22.2], [5.256, 9.386, 22.569], [2.409, 6.049, 17.015], [1.244, 5.945, 18.9], [2.495, 0.638, 20.801], [1.579, 4.079, 17.038], [3.96, 7.637, 22.2], [6.328, 2.364, 19.026], [0.583, 5.103, 14.13], [10.29, 0.782, 18.567], [2.491, 4.142, 20.804], [0.013, 5.888, 22.564], [7.38, 9.395, 16.988], [-0.034, 0.644, 20.606], [3.961, 0.637, 22.198], [3.182, 5.586, 15.31], [4.107, 2.602, 17.745], [7.744, 0.636, 20.811], [7.844, 5.873, 17.369], [2.814, 2.389, 22.614], [2.814, 5.891, 22.619], [7.638, 6.186, 12.955], [6.288, 7.029, 14.499], [8.356, 0.342, 15.571], [4.515, 2.22, 12.616], [7.808, 2.356, 16.56], [9.24, 2.487, 18.354], [7.436, 8.718, 14.963], [9.008, 4.835, 14.343], [2.374, 4.523, 13.589], [7.652, 10.109, 12.848], [9.294, 4.418, 16.683]]}, "run_times": ["melt and quench of 2 cells with the learned potential PET-MAD, 64 runs (155 atoms): 1,972 to 4,486 s each on 4 vCPUs (AMD EPYC, Intel Xeon).", "r²SCAN relaxation in VASP, 128 runs (155 atoms): 1,279 to 12,850 s each on 16 vCPUs (AMD EPYC, Intel Xeon).", "HSE06 single point in VASP, 4 runs (155 atoms): 1,274 to 2,523 s each on 16 vCPUs (AMD EPYC, Intel Xeon)."]}